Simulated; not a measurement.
{"formula": "AgInTeSe", "space_group": "I2_12_12_1", "property": "refractive index and optical absorption", "method": {"name": "r²SCAN+rVV10 by independent particles, moved to HSE06's gap, without excitons, local fields, phonons or spin–orbit coupling", "program": "dft", "known_error": "In our tests on 54 crystals with direct gaps over 1.2 eV, it missed the refractive index measured below the gap by 3% on average, while Abbe numbers were about a quarter too high, and absorption near the edge was often only half the measured."}, "notes": ["The onsets share the error of HSE06's gap. In our tests on 80 compounds of Cu or Ag, HSE06 missed the measured gap by 0.35 eV on average, and was usually too narrow.", "The remaining notes are on the crystal's structure and ground state.", "The ground state's two gaps alone don't show whether spin–orbit coupling has inverted the bands.", "r²SCAN+rVV10 puts Cu's and Ag's filled d levels too high, so such a compound's gap is typically 0.6 to 1.1 eV too narrow, and can close.", "With spin–orbit coupling a gap in r²SCAN+rVV10 is usually too narrow, unless the bands are inverted, so it needn't be nearer the real one than the gap without."], "caution": "Some of these results are doubtful; see the notes after them.", "values": {"refractive_index_at_long_wavelengths": 2.89, "electronic_permittivity": 8.36, "refractive_index_at_589_nm": 3.18, "refractive_index_at_589_nm_by_polarisation": {"along a": 3.21, "along b": 3.21, "along c": 3.13}, "birefringence_at_long_wavelengths": 0.029, "birefringence_at_589_nm": 0.081, "abbe_number": null, "onset_of_direct_absorption_at_1_per_μm_eV": 1.02, "onset_above_band_gap_eV": 0.06, "onset_of_direct_absorption_at_10_per_μm_eV": 2.22, "direct_absorption_at_589_nm_per_μm": 8.6, "efficiency_of_an_ideal_solar_cell_0.5_μm_thick_by_direct_absorption_percent": 28.9}, "structure": {"cell": {"a": 6.239, "b": 6.37, "c": 12.242}, "sites": [["Ag", "4c", 0, 0.25, 0.1101], ["In", "4c", 0, 0.25, 0.6203], ["Te", "4a", 0.7618, 0, 0.25], ["Se", "4b", 0.25, 0.9871, 0]], "relaxed_in": "r²SCAN+rVV10", "starting_structure": "a calculated one from the Materials Project"}, "ground_state": {"method": "r²SCAN+rVV10", "program": "dft", "energy_above_hull_meV_per_atom": 11, "magnetic_order": "none"}, "notes_on_the_results": {"notes": ["Every transition is moved up by 0.49 eV, which makes the least direct gap 0.95 eV, as in HSE06. That is also its band gap.", "The transition across r²SCAN+rVV10's least direct gap, at Γ, is allowed: its Kane energy 2|p|²/m is 2.58 eV, as a mean over polarisations (0.00 along a, 0.00 along b and 7.7 along c). Another strong transition lies only 0.09 eV higher, and isn't counted.", "Some polarisation reaches 1 per μm at 0.97 eV, and at 1.11 eV all of them do, a spread of 0.14 eV. By axis, it is first reached at 1.02 eV along a, 1.11 eV along b and 0.97 eV along c.", "Up to 8 eV, the mean ε₂, smoothed, has peaks of 6.8 at 2.7 eV and 9.1 at 5.3 eV.", "Light of 589 nm lies above the direct gap, so the index there is the real part of a complex one, which we haven't tested and which can change fast with the wavelength. The mean index rises by 0.3807 from 656 to 486 nm, for an Abbe number of 5.7, which doesn't count, since the crystal absorbs at or near those wavelengths.", "Sunlight (AM1.5G) offers 50.9 mA/cm² above the band gap of 0.95 eV, of which a film 500 nm thick on a mirror, with no reflection at its front, absorbs 47.4. With only the radiative loss of a perfect absorber with that gap, a film's efficiency would be 28.9%. That is as uncertain as the absorption near the edge.", "The shift exceeds the gap that it corrects, so the strength of the absorption near the edge is uncertain. If p, d or f levels of Te form a band edge, spin–orbit coupling mixes them, which can shrink the spread between polarisations.", "Spin–orbit coupling, which is left out, narrows the least direct gap by 0.18 eV, and may move the onsets by as much. The absorption at 589 nm could then be much stronger."]}, "run_times": {"this_property": ["HSE06 single point with band energies (8 atoms, 75 k-points, bands at 1 k-point): 32 s on 16 vCPUs (AMD EPYC).", "HSE06 single point (8 atoms, 75 k-points): 1.7 min on 16 vCPUs (Intel Xeon).", "r²SCAN+rVV10 single point with independent-particle optics, 2 runs (8 atoms, 128 k-points): 42 s (1 k-point for the optics, 12 empty bands) and 3.9 min (43 empty bands) on 4 vCPUs (AMD EPYC).", "Together these used 55 vCPU-minutes."]}}